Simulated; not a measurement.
{"formula": "Cs2BaCdBi2", "space_group": "Pmc2_1", "property": "electric field gradients and quadrupole couplings", "method": {"name": "r²SCAN+rVV10", "program": "dft", "known_error": "In our tests on 74 crystals, 83 quadrupole couplings of various elements lay typically 10% from the measured ones, and within 25% four times in five, though small ones can be far off."}, "notes": ["The gradients are for atoms at rest. Vzz is the tensor's principal value of largest size. A coupling is the size of eQVzz/h, for the isotope's tabulated quadrupole moment Q (Stone, IAEA, INDC(NDS)-0833, 2021, and for Bi arXiv:2503.19488). A site's number counts its element's sites in the structure's order. The gradients are calculated with harder PAW data than usual, which can change the gradients at elements other than Bi by about a tenth.", "Spin–orbit coupling is left out, which can move the gradients at and beside Bi. In our tests it moved some heavy elements' by next to nothing, and Bi's in Bi₂Se₃ by over half.", "The remaining notes are on the crystal's structure and ground state.", "Without spin–orbit coupling, the gap in r²SCAN+rVV10 of a compound of Pb, Bi or Po can be far wider than the real one, as it is in PbTe and Bi₂Te₃.", "With spin–orbit coupling a gap in r²SCAN+rVV10 is usually too narrow, so it needn't be nearer the real one than the gap without."], "caution": "Some of these results are doubtful; see the notes after them.", "structure": {"cell": {"a": 5.285, "b": 10.712, "c": 8.649}, "sites": [["Cs", "2a", 0, 0.159, 0], ["Cs", "2b", 0.5, 0.0743, 0.3127], ["Ba", "2a", 0, 0.4612, 0.3237], ["Cd", "2b", 0.5, 0.3332, 0.6729], ["Bi", "2a", 0, 0.2033, 0.5813], ["Bi", "2b", 0.5, 0.3965, 0.0387]], "relaxed_in": "r²SCAN+rVV10", "starting_structure": "a calculated one from the Open Quantum Materials Database"}, "values": {"sites": {"Cs1": {"Vzz_1e21_V_per_m2": -7.54, "asymmetry": 0.74, "isotope": "133Cs", "quadrupole_coupling_size_MHz": 0.626, "highest_NQR_line_MHz": 0.126}, "Cs2": {"Vzz_1e21_V_per_m2": 9.16, "asymmetry": 0.58, "isotope": "133Cs", "quadrupole_coupling_size_MHz": 0.76, "highest_NQR_line_MHz": 0.157}, "Ba": {"Vzz_1e21_V_per_m2": 4.29, "asymmetry": 0.31, "isotope": "137Ba", "quadrupole_coupling_size_MHz": 24.5, "highest_NQR_line_MHz": 12.4}, "Cd": {"Vzz_1e21_V_per_m2": -3.7, "asymmetry": 0.76}, "Bi1": {"Vzz_1e21_V_per_m2": -48.9, "asymmetry": 0.89, "Vzz_axis": "at 88° to its shortest bond (to Cd)", "isotope": "209Bi", "quadrupole_coupling_size_MHz": 499, "highest_NQR_line_MHz": 77.5}, "Bi2": {"Vzz_1e21_V_per_m2": -52.2, "asymmetry": 0.93, "Vzz_axis": "along a", "isotope": "209Bi", "quadrupole_coupling_size_MHz": 533, "highest_NQR_line_MHz": 82.3}}}, "ground_state": {"method": "r²SCAN+rVV10", "program": "dft", "energy_above_hull_meV_per_atom": 0, "magnetic_order": "none"}, "notes_on_the_results": {"notes": ["By Löwdin's projections, Bi1's p orbital along the axis of Vzz holds 1.40 electrons, and the two across it 1.30 each on average; Bi2's p orbital along the axis of Vzz holds 1.38 electrons, and the two across it 1.30 each on average. These counts move charge from anions to cations, so they compare only between sites with like neighbours, and to about 0.03 electron. In our tests an imbalance of under 0.2 electron followed the gradient poorly.", "Where the asymmetry is near 1, Vzz's sign and axis say little."]}, "run_times": {"this_property": ["r²SCAN+rVV10 single point with electric field gradients (12 atoms, 90 k-points, 800 eV cutoff): 4.2 min on 4 vCPUs (Intel Xeon).", "r²SCAN+rVV10 single point (12 atoms, 90 k-points): 69 s on 4 vCPUs (Intel Xeon).", "Together these used 22 vCPU-minutes."]}}